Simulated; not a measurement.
{"formula": "Ni2Pt", "space_group": "C2/m", "property": "Bader charges", "method": {"name": "r²SCAN, with Bader's analysis of the density", "program": "our DFT code", "known_error": "In our tests on over 100 crystals, our DFT code's and VASP's mean charges of an element differed by 0.01 e in the median, and by about 0.3 e at most, in perchlorates, where our DFT code's match a calculation with all the electrons."}, "notes": ["Sites are numbered by element in the order of the structure's list, and are given only where an element's atoms differ by 0.05 e or more.", "A Bader charge is not an oxidation state: in a salt it's usually smaller, and in an alloy it also counts how the atoms share the space.", "Our own script averages the atoms' charges, and gives any maximum of the density on a bond between two like atoms of a non-metal or metalloid to those atoms.", "Electrons between the atoms, as in an electride, count as an atom's unless the density has a maximum there.", "The values leave out spin–orbit coupling.", "The remaining notes are on the crystal's structure and ground state.", "r²SCAN can give a metal moments that are too large, or that the real one lacks, and can choose the wrong order."], "structure": {"cell": {"a": 7.273, "b": 7.377, "c": 5.837, "beta": 108.65}, "sites": [["Ni", "4i", 0.0758, 0, 0.3348], ["Ni", "4i", 0.2492, 0, -0.0044], ["Ni", "8j", 0.1639, 0.2491, 0.663], ["Pt", "4g", 0, 0.2398, 0], ["Pt", "4i", 0.4056, 0, 0.658]], "relaxed_in": "r²SCAN", "starting_structure": "a calculated one from the Alexandria database"}, "values": {"mean_charges_e": {"Ni": 0.27, "Pt": -0.53}, "charges_of_unlike_sites_e": {"Ni1": 0.23, "Ni2": 0.29, "Ni3": 0.27, "Pt1": -0.57, "Pt2": -0.5}, "mean_basin_volumes_Å3": {"Ni": 10.4, "Pt": 16.4}}, "ground_state": {"method": "r²SCAN", "program": "our DFT code", "energy_above_hull_meV_per_atom": 19, "magnetic_order": "ferromagnetic"}, "notes_on_the_results": {"notes": ["The remaining notes are on the crystal's structure and ground state.", "Another structure of this formula, one from Alexandria in space group Cmcm, lies 12 meV per atom below the crystal."]}, "run_times": {"this_property": ["Our DFT code, r²SCAN single point with Bader charges (12 atoms, 640 k-points, spin-polarised): 2.6 min on 16 vCPUs (Intel Xeon)."]}}